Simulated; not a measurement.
{"formula": "Ca3Mg7Al2", "space_group": "R-3m", "property": "relaxed structure and formation energy", "method": {"name": "r²SCAN", "program": "dft", "known_error": "On alloys and other crystals with few anions or none in our tests, it missed measured formation enthalpies by 0.05 eV per atom and volumes by 1.5% on average. Its competing phases and elements may have used any of our builds. Put on one zero, their energies agreed within 0.13 meV per atom in nine of ten, but about one magnetic run in fifty ended in another state."}, "notes": ["A learned potential took the relaxation's first steps, and DFT finished it. No distortion of lower symmetry was looked for, except any that an order of spins or orbitals brings, so the crystal may be unstable against one.", "The hull is built from a list of measured and predicted phases of these elements, in the same method. Most of those were relaxed by a learned potential and then loosely by DFT, which in a few left the potential's cell as it was.", "The states at the Fermi level are averaged over about 0.1 eV.", "A label such as Ca1 counts that element's sites, in the structure's order.", "The formation energy is relative to fcc Ca, hcp Mg and fcc Al.", "Our list of phases has no other structure of this formula, so none was compared."], "values": {"formation_energy_eV_per_atom": -0.092, "energy_above_hull_meV_per_atom": 64, "cohesive_energy_eV_per_atom": 2.21, "band_gap_eV": 0.0, "states_at_fermi_level_per_eV_per_atom": 0.5, "unenhanced_sommerfeld_coefficient_mJ_per_K2_per_mol_of_atoms": 1.18, "density_g_per_cm3": 1.85, "volume_Å3_per_atom": 25.81, "magnetic_order": "none", "dimensions_of_bonding": 3, "is_polar": false, "nearest_neighbours_Å": {"Mg–Al": 2.89, "Mg–Mg": 3.02, "Ca–Al": 3.51, "Ca–Mg": 3.57}, "neighbours": {"Ca1": "6 Al at 3.51 Å, 12 Mg at 3.81 Å and 2 Ca at 4.19 Å", "Ca2": "12 Mg (3 at 3.57, 6 at 3.58 and 3 at 3.63 Å) and 4 Ca (3 at 3.74 and 1 at 4.19 Å)", "Mg1": "6 Mg at 3.09 Å and 6 Ca at 3.57 Å [icosahedron]", "Mg2": "2 Al at 2.89 Å, 5 Mg (2 at 3.02, 2 at 3.06 and 1 at 3.09 Å) and 5 Ca (2 at 3.58, 1 at 3.63 and 2 at 3.81 Å) [icosahedron]", "Al": "6 Mg at 2.89 Å, 3 Ca at 3.51 Å and 3 Al at 3.51 Å"}, "lowest_mixture_of_other_formulas": [{"formula": "CaMg2", "space_group": "P6_3/mmc", "share_of_atoms": 0.5, "formation_energy_eV_per_atom": -0.131, "structure_is_from": "the Materials Project"}, {"formula": "CaAl2", "space_group": "Fd-3m", "share_of_atoms": 0.25, "formation_energy_eV_per_atom": -0.363, "structure_is_from": "the Materials Project"}, {"formula": "Mg", "share_of_atoms": 0.25}], "energy_above_that_mixture_meV_per_atom": 64}, "structure": {"cell": {"a": 6.081, "c": 29.008}, "sites": [["Ca", "3a", 0, 0, 0], ["Ca", "6c", 0, 0, 0.1443], ["Mg", "3b", 0, 0, 0.5], ["Mg", "18h", 0.1655, 0.8345, 0.2541], ["Al", "6c", 0, 0, 0.3337]], "relaxed_in": "r²SCAN", "before_relaxation": {"source": "a calculated one from the Alexandria database", "space_group": "R-3m", "cell": {"a": 6.089, "c": 29.11}, "sites": [["Ca", "3a", 0, 0, 0], ["Ca", "6c", 0, 0, 0.1445], ["Mg", "3b", 0, 0, 0.5], ["Mg", "18h", 0.1654, 0.8346, 0.2537], ["Al", "6c", 0, 0, 0.3338]]}}, "notes_on_the_results": {"notes": ["No lower state came from starting with parallel or opposed spins."]}, "run_times": {"relaxation_and_ground_state": ["The learned potential PET-MAD, first guess at the structure, which DFT may not use (12 atoms): 19 s on 4 vCPUs (AMD EPYC).", "r²SCAN single point, 7 runs (12 atoms): from 6 s (108 k-points, light settings) to 24 s (108 k-points, spin-polarised, light settings) on 4 vCPUs (AMD EPYC), summing to 95 s.", "r²SCAN single point, 3 runs (24 atoms, spin-polarised, light settings): from 8 s (64 k-points) to 15 s (54 k-points) on 16 vCPUs (AMD EPYC), summing to 31 s.", "r²SCAN relaxation, 2 runs (12 atoms): 10 s (196 k-points, 5 steps) and 14 s (320 k-points, 4 steps) on 16 vCPUs (AMD EPYC).", "r²SCAN single point with band energies (12 atoms, 196 k-points, bands at 98 k-points): 12 s on 16 vCPUs (AMD EPYC).", "Together these used 25 vCPU-minutes."]}}